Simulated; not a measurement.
{"formula": "CaYCo4Ge4", "space_group": "P4/mmm", "property": "Bader charges", "method": {"name": "r²SCAN, with Bader's analysis of the density", "program": "our DFT code", "known_error": "In our tests on over 100 crystals, our DFT code's and VASP's mean charges of an element differed by 0.01 e in the median, and by about 0.3 e at most, in perchlorates, where our DFT code's match a calculation with all the electrons."}, "notes": ["Sites are numbered by element in the order of the structure's list, and are given only where an element's atoms differ by 0.05 e or more.", "A Bader charge is not an oxidation state: in a salt it's usually smaller, and in an alloy it also counts how the atoms share the space.", "Our own script averages the atoms' charges, and gives any maximum of the density on a bond between two like atoms of a non-metal or metalloid to those atoms.", "Electrons between the atoms, as in an electride, count as an atom's unless the density has a maximum there.", "The remaining notes are on the crystal's structure and ground state.", "r²SCAN puts the magnetic metals Cr, Fe and Co too low in energy beside many of their compounds, so one that has been made can seem unstable, most of all where that element is among its competing phases."], "caution": "The crystal's structure or ground state is in some doubt; see the notes after the results.", "structure": {"cell": {"a": 3.957, "c": 10.155}, "sites": [["Ca", "1a", 0, 0, 0], ["Y", "1d", 0.5, 0.5, 0.5], ["Co", "4i", 0, 0.5, 0.2535], ["Ge", "2g", 0, 0, 0.3728], ["Ge", "2h", 0.5, 0.5, 0.1316]], "relaxed_in": "r²SCAN", "starting_structure": "a guess, made by putting other elements into a structure that a learned potential had relaxed, and scaling its cell"}, "values": {"mean_charges_e": {"Ca": 1.39, "Y": 1.73, "Co": -0.24, "Ge": -0.54}, "charges_of_unlike_sites_e": {"Ge1": -0.58, "Ge2": -0.5}, "mean_basin_volumes_Å3": {"Ca": 13.0, "Y": 15.0, "Co": 13.9, "Ge": 18.8}}, "ground_state": {"method": "r²SCAN", "program": "our DFT code", "energy_above_hull_meV_per_atom": 6, "magnetic_order": "antiferromagnetic"}, "notes_on_the_results": {"notes": ["The remaining notes are on the crystal's structure and ground state.", "DFT often gives a metal weak moments that the real one lacks, so this one's may not be real."]}, "run_times": {"this_property": ["Our DFT code, r²SCAN single point with Bader charges (10 atoms, 588 k-points, spin-polarised): 2.0 min on 16 vCPUs (Intel Xeon)."]}}